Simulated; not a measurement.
{"formula": "Hf5Re24", "space_group": "I-43m", "property": "relaxed structure and formation energy", "method": {"name": "r²SCAN", "program": "dft", "known_error": "On alloys and other crystals with few anions or none in our tests, it missed measured formation enthalpies by 0.05 eV per atom and volumes by 1.5% on average. Its competing phases and elements may have used any of our builds. Put on one zero, their energies agreed within 0.13 meV per atom in nine of ten, but about one magnetic run in fifty ended in another state."}, "notes": ["A learned potential took the relaxation's first steps, and DFT finished it. No distortion of lower symmetry was looked for, except any that an order of spins or orbitals brings, so the crystal may be unstable against one.", "The values with spin–orbit coupling rest on a further run, with no atom moved. All the others leave it out.", "The hull is built from a list of measured and predicted phases of these elements, in the same method. Most of those were relaxed by a learned potential and then loosely by DFT, which in a few left the potential's cell as it was.", "In our tests the cohesive energies of 22 transition metals missed by 0.4 eV per atom on average, and a compound carries its elements' errors in proportion.", "The states at the Fermi level are averaged over about 0.1 eV.", "A label such as Hf1 counts that element's sites, in the structure's order.", "The formation energy is relative to hcp Hf and hcp Re.", "Our list of phases has no other structure of this formula, so none was compared."], "values": {"formation_energy_eV_per_atom": -0.289, "energy_above_hull_meV_per_atom": 0, "cohesive_energy_eV_per_atom": 7.63, "band_gap_eV": 0.0, "states_at_fermi_level_per_eV_per_atom": 0.78, "unenhanced_sommerfeld_coefficient_mJ_per_K2_per_mol_of_atoms": 1.84, "density_g_per_cm3": 19.42, "volume_Å3_per_atom": 15.81, "magnetic_order": "none", "formation_energy_with_spin_orbit_eV_per_atom": -0.288, "band_gap_with_spin_orbit_eV": 0.0, "states_at_fermi_level_with_spin_orbit_per_eV_per_atom": 0.73, "dimensions_of_bonding": 3, "is_polar": false, "nearest_neighbours_Å": {"Re–Re": 2.5, "Hf–Re": 2.77}, "neighbours": {"Hf1": "12 Re at 3.04 Å and 4 Hf at 3.13 Å", "Hf2": "15 Re at 2.77 to 3.22 Å and 1 Hf at 3.13 Å", "Re1": "8 Re at 2.50 to 2.88 Å and 4 Hf (2 at 3.00, 1 at 3.04 and 1 at 3.08 Å) [distorted icosahedron]", "Re2": "11 Re at 2.53 to 2.92 Å and 2 Hf at 2.77 and 3.22 Å"}, "lowest_mixture_of_other_formulas": [{"formula": "HfRe2", "space_group": "P6_3/mmc", "share_of_atoms": 0.517, "formation_energy_eV_per_atom": -0.443, "structure_is_from": "the Materials Project"}, {"formula": "Re", "share_of_atoms": 0.483}], "energy_above_that_mixture_meV_per_atom": -60}, "measured": ["Measured: band gap 0 eV (α-Mn type (χ phase), a metal, no gap)."], "structure": {"cell": {"a": 9.714}, "sites": [["Hf", "2a", 0, 0, 0], ["Hf", "8c", 0.186, 0.186, 0.186], ["Re", "24g", 0.0911, 0.0911, 0.7151], ["Re", "24g", 0.1404, 0.1404, 0.4639]], "relaxed_in": "r²SCAN", "before_relaxation": {"source": "a calculated one from the Materials Project", "space_group": "I-43m", "cell": {"a": 9.73}, "sites": [["Hf", "2a", 0, 0, 0], ["Hf", "8c", 0.1861, 0.1861, 0.1861], ["Re", "24g", 0.091, 0.091, 0.7155], ["Re", "24g", 0.1404, 0.1404, 0.4636]]}}, "notes_on_the_results": {"notes": ["The relaxed crystal is itself among the listed phases, one from the Materials Project, and the Materials Project or the COD lists a sample in its space group.", "No lower state came from starting with parallel or opposed spins."]}, "run_times": {"relaxation_and_ground_state": ["The learned potential PET-MAD, first guess at the structure, which DFT may not use (29 atoms): 14 s on 4 vCPUs (AMD EPYC).", "r²SCAN single point, 3 runs (29 atoms): from 47 s (3×3×3 k-mesh, spin-polarised) to 55 s (108 k-points, light settings) on 4 vCPUs (Intel Xeon), summing to 2.5 min.", "r²SCAN single point, 10 runs: from 31 s (29 atoms, 6×6×6 k-mesh) to 3.0 min (29 atoms, 5×5×5 k-mesh, spin-polarised, light settings) on 16 vCPUs (Intel Xeon), summing to 14 min.", "r²SCAN relaxation (29 atoms, 5×5×5 k-mesh, 4 steps): 49 s on 16 vCPUs (Intel Xeon).", "r²SCAN single point with band energies (29 atoms, 5×5×5 k-mesh, bands at 29 k-points): 42 s on 16 vCPUs (Intel Xeon).", "r²SCAN single point with density of states (29 atoms, 4×4×4 k-mesh, 8×8×8 k-mesh for the density of states): 42 s on 16 vCPUs (Intel Xeon).", "r²SCAN+SOC single point with density of states (29 atoms, 4×4×4 k-mesh, 8×8×8 k-mesh for the density of states): 3.3 min on 16 vCPUs (Intel Xeon).", "Together these used 5.3 vCPU-hours."]}}